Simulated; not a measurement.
{"formula": "PrYbSe3", "space_group": "Cmcm", "property": "dielectric response", "method": {"name": "PBEsol+U (U = 5.4 eV on Yb) perturbation theory, at 0 K", "program": "our DFT code", "known_error": "In our tests of PBEsol on magnetic insulators, nearly all with a U, the electronic permittivity was typically 17% above the measured one (17 crystals, whose mean errors ran from 5 to 40%), and the static one typically 15% off, mostly too high, and at worst by about 43% (19, many measured at room temperature)."}, "notes": ["HSE06, or a U, can also open a gap in a crystal that is really a metal, and an insulator's response then doesn't apply to it.", "The remaining notes are on the crystal's structure and ground state.", "Pr is calculated as trivalent, with its 4f electrons held in the core, so their moment and levels are left out. Its PAW file is pslibrary's, regenerated with an added f projector that was set by agreement with VASP.", "r²SCAN binds trivalent Yb too weakly, by about 0.6 eV for each Yb atom beyond its usual error, and divalent YbCl₂ by 0.4, in our tests against measurement. It also puts Yb's filled 4f levels too high, which narrows the gap of a compound of divalent Yb or closes it.", "The ground state's values with spin–orbit coupling are our DFT code's without it, plus the changes that VASP finds in r²SCAN, since our DFT code can't add it with our PAW files that hold 4f electrons in the core.", "r²SCAN+rVV10 can give a metal moments that are too large, or that the real one lacks, and can choose the wrong order."], "caution": "Some of these results are doubtful; see the notes after them.", "values": {"static_permittivity": null, "electronic_permittivity": null, "ionic_permittivity": null, "refractive_index": null, "principal_refractive_indices": null, "birefringence": null, "reflectance_below_the_gap": null, "electronic_polarisability_Å3_per_formula_unit": null, "static_permittivity_tensor": null, "electronic_permittivity_tensor": null, "born_charges_e": null, "infrared_active_frequencies_cm-1": null, "permittivity_that_each_adds": null, "other_optical_frequencies_cm-1": null, "highest_polar_longitudinal_frequency_cm-1": null}, "structure": {"cell": {"a": 4.052, "b": 13.069, "c": 9.968}, "sites": [["Pr", "4c", 0, 0.2522, 0.25], ["Yb", "4a", 0, 0, 0], ["Se", "4c", 0, 0.9153, 0.25], ["Se", "8f", 0, 0.3553, 0.5643]], "relaxed_in": "r²SCAN+rVV10", "starting_structure": "a measured one from the Crystallography Open Database"}, "ground_state": {"method": "r²SCAN+rVV10", "program": "our DFT code", "energy_above_hull_meV_per_atom": 31, "magnetic_order_without_the_4f_moments_of_Pr": "antiferromagnetic"}, "notes_on_the_results": {"notes": ["No permittivity is given. In r²SCAN+rVV10 the gap is under 0.3 eV, so the crystal was relaxed again in PBEsol+U, with a U of 5.4 eV on Yb. These results are for that crystal, and the structure that is given is the one from which it began. The new cell is 1.7% smaller. In PBEsol+U the crystal has no gap, so it screens a steady field completely.", "The crystal has no gap in r²SCAN+rVV10, and a separate run found one of 1.10 eV in HSE06. That gap is without spin–orbit coupling, which could narrow or close it.", "The remaining notes are on the crystal's structure and ground state.", "With an open 4f shell on Yb, the crystal may really have a gap: in our tests r²SCAN left none in NaYbS₂, to which HSE06 gave 2.2 eV."]}, "run_times": {"this_property": ["Our DFT code, PBEsol+U single point, 4 runs (20 atoms, spin-polarised): from 62 s (12 k-points, light settings) to 3.9 min (20 k-points) on 4 vCPUs (Intel Xeon), summing to 7.7 min.", "Our DFT code, PBEsol+U single point, 2 runs (20 atoms, spin-polarised): 97 s (20 k-points) and 4.5 min (180 k-points) on 16 vCPUs.", "Our DFT code, PBEsol+U search for the lowest filling of the orbitals, 2 runs (20 atoms, 6 k-points, spin-polarised, light settings): 60 s to 9.1 min each on 4 vCPUs (Intel Xeon).", "Our DFT code, PBEsol+U relaxation (20 atoms, 90 k-points, spin-polarised, 6 steps): 10 min on 16 vCPUs (Intel Xeon).", "Our DFT code, PBEsol+U single point with band energies (20 atoms, 180 k-points, bands at 150 k-points, spin-polarised): 10 min on 16 vCPUs (Intel Xeon).", "Together these used 8.3 vCPU-hours."]}}